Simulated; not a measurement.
{"molecule": "Cu(NH2)", "what": "How amidocopper ionises, takes up an electron and breaks into ions, in the gas", "formula": "H2CuN", "ligands": {"NH2": "amido"}, "about": "Each species is calculated as one molecule in vacuum, in its lowest form found. Molecules are chosen to fill series, and some have never been made.", "series": ["The ions of M(NH2), in the gas", "The ions of CuX, in the gas", "Ions by the loss of NH2 from M(NH2), in the gas", "Ions by the loss of X from CuX, in the gas"], "method": {"program": "PySCF 2.15.1, with density fitting. Our own code converges most of its orbitals, by direct minimisation, moves the atoms, and does some of its sums in a faster order.", "structures": "Relaxed in ωB97X-D3(BJ) and def2-TZVP (def2-SVP on C and H past 12 atoms), with core potentials beyond Kr, and with diffuse s and p functions for an anion. Differences of its forces gave the harmonic vibrations. Hirshfeld's charges and spins rest on spherical, spin-restricted Hartree–Fock atoms in their ground configurations, with fractional fillings.", "search": "A neutral's shapes, conformers and spins were searched with the learned potential OrbMol-v2, and then with DFT. Each ion was relaxed in its likely spins, first in def2-SVP, from the neutral's structure, from forms that the potential proposed and, with up to 8 atoms, from stretched and bent ones. It's the lowest form that any start reached, even if its bonds changed. Other isomers weren't searched for, and may lie lower.", "energies": "Differences of single points on those structures, with all electrons and scalar relativity (X2C), in x2c-TZVPPall with diffuse s, p and d functions (on H, x2c-TZVPall with a diffuse s). Each electronic state is the lowest found in ωB97X-D3(BJ), and the other methods start from it. Open shells are unrestricted, and so is a singlet where that was found to lower it. The main method is ωB97M-V, whose VV10 term is added after convergence, and B2GP-PLYP is a double hybrid. Each species has the spin that is lowest in ωB97M-V, unless all three other functionals put another lower. PBE0, and r²SCAN more so, tend to spread a hole or an extra electron too widely, which makes such ions too stable. An anion counts only if it holds its electron, in ωB97M-V and at its own structure, since the energy of one that doesn't depends on the basis.", "CCSD(T)": "On BHandHLYP's determinant of the same state, in x2c-QZVPPall with diffuse s to f functions (on H, x2c-TZVPPall with diffuse s and p). The empty orbitals are cut to the natural ones with fillings over about 10⁻⁴, and MP2 adds the rest. The valence is correlated, with the outer core of groups 1 to 12 and the filled d shell of groups 13 and 14. It isn't extrapolated to a complete basis.", "shared_terms": "Every method's value includes the same spin–orbit shift, from two-component X2C with Boettger's screening, in a split-valence basis, with 30% exact and 70% non-collinear Slater exchange, whose spin part is scaled where a transition metal's spin would otherwise change. In tests that scaling itself lowered a state by up to 0.14 eV (2% of an ionisation energy), and which states had it isn't recorded. The shift can also miss much of a degenerate level's lowering, which matters most in small radicals of heavy metals. Adiabatic values and thresholds are for 0 K, with the same unscaled zero-point energies. Vertical ones have none. An affinity is positive where the anion lies below the neutral.", "neutrals_whose_search_was_refined_in_PBE0-D3(BJ)_in_dft": ["Cu(NH2)", "NH2"]}, "checks_against_measurements": ["On 24 measured vertical ionisation energies of transition metals' compounds (d⁰ and d¹⁰ halides and oxides, metallocenes and two carbonyls), ωB97M-V is off by a mean of 0.22 eV (2.3%), which passes the limit of 5% that was set beforehand, as do its trends. It had no case like this one, so this counts as unchecked.", "On 23 measured adiabatic ionisation energies of transition metals' compounds (small oxides, carbonyls, Cp compounds and three monofluorides), ωB97M-V is off by a mean of 0.22 eV (2.9%), which passes the limit of 5% that was set beforehand, as do its trends. It had no case like this one, so this counts as unchecked.", "On 36 measured adiabatic electron affinities of transition metals' compounds (mostly oxides and carbonyls, with only two halides), ωB97M-V is off by a mean of 0.20 eV (9.8%), which passes the limit of 12% that was set beforehand, as do its trends. It had no case like this one, so this counts as unchecked.", "On 14 measured vertical detachment energies (two thirds of them of metal halides' closed-shell anions), ωB97M-V is off by a mean of 0.13 eV (2.7%), but that is too few to judge. It gave no value for 1 more. Its mean signed error is -2.0%, and its largest is 0.22 eV. Its differences between related molecules are 17% off, and 5 of the 5 that are clearly not zero have the right sign. The other methods' mean errors are PBE0-D3(BJ) 11.1% on 14, r²SCAN-D4 15.0% on 14, B2GP-PLYP-D3(BJ) 5.4% on 14, CCSD(T) 1.2% on 14.", "On 16 measured thresholds of dissociative ionisation (of halomethanes, three hydrides and three carbonyls), ωB97M-V is off by a mean of 0.25 eV (2.1%), which passes the limit of 3% that was set beforehand, as do its trends. It had no case like this one, so this counts as unchecked.", "Vertical affinities and the other thresholds have no check of their own."], "check_of_the_search": "120 of these molecules, of up to 25 atoms, were drawn at random and calculated again from other starts, with twice the search. Of 63 main-group ones, 59 kept their ionisation energies and adiabatic affinity within 0.05 eV (about 0.5% of an ionisation energy), and in 1 a value changed by over 0.2 eV or only one search found the ion. Of 57 with a transition metal, 54 kept their ionisation energies and adiabatic affinity within 0.05 eV (about 0.5% of an ionisation energy), and in none a value changed by over 0.2 eV or only one search found the ion.", "check_in_a_second_code": "Psi4 1.11 repeated ωB97M-V's single points for 56 small molecules drawn at random, from its own first guess and with no search for the electronic state. Of 99 adiabatic ionisation energies and affinities, 88 agree within 0.02 eV (about 0.2% of an ionisation energy, or 1% of an affinity), and 9 differ by over 0.1 eV. In 8 of those Psi4's total energies are the higher, as they would be if it stopped in a higher state. The median difference is 0.3 meV. ", "ionisation": {"vertical_ionisation_energy": {"eV": {"ωB97M-V": 8.38, "PBE0-D3(BJ)": 8.32, "r²SCAN-D4": 8.35, "B2GP-PLYP-D3(BJ)": 8.49, "CCSD(T)": 8.45}, "agreement": "They agree on its sign, and span 0.17 eV (2% of ωB97M-V's).", "of_which_eV": {"spin–orbit": 0.0}}, "adiabatic_ionisation_energy": {"eV": {"ωB97M-V": 7.88, "PBE0-D3(BJ)": 7.85, "r²SCAN-D4": 7.92, "B2GP-PLYP-D3(BJ)": 7.96, "CCSD(T)": 7.95}, "agreement": "They agree on its sign, and span 0.11 eV (1% of ωB97M-V's).", "of_which_eV": {"zero-point": -0.02, "spin–orbit": 0.0}}, "the_ion's_relaxation_from_the_neutral's_structure_in_ωB97M-V_eV": -0.48, "the_orbital_that_is_emptied_in_ωB97M-V": {"percent_on": {"N 2p": 72, "Cu 3d": 14, "Cu 4s": 8}, "rms_radius_Å": 1.4, "without_that_electron_it_is_a": "doublet"}}, "attachment": {"vertical_electron_affinity": {"eV": {"ωB97M-V": 0.58, "PBE0-D3(BJ)": 0.71, "r²SCAN-D4": 0.84, "B2GP-PLYP-D3(BJ)": 0.64, "CCSD(T)": 0.68}, "agreement": "They agree on its sign, and span 0.26 eV (45% of ωB97M-V's).", "of_which_eV": {"spin–orbit": 0.0}}, "adiabatic_electron_affinity": {"eV": {"ωB97M-V": 0.62, "PBE0-D3(BJ)": 0.74, "r²SCAN-D4": 0.85, "B2GP-PLYP-D3(BJ)": 0.66, "CCSD(T)": 0.69}, "agreement": "They agree on its sign, and span 0.23 eV (37% of ωB97M-V's).", "of_which_eV": {"zero-point": 0.03, "spin–orbit": 0.0}}, "anion's_vertical_detachment_energy": {"eV": {"ωB97M-V": 0.66, "PBE0-D3(BJ)": 0.78, "r²SCAN-D4": 0.92, "B2GP-PLYP-D3(BJ)": 0.72, "CCSD(T)": 0.75}, "agreement": "They agree on its sign, and span 0.26 eV (39% of ωB97M-V's).", "of_which_eV": {"spin–orbit": 0.0}}, "the_ion's_relaxation_from_the_neutral's_structure_in_ωB97M-V_eV": -0.01, "the_extra_electron's_orbital_in_the_relaxed_anion_in_ωB97M-V": {"percent_on": {"Cu 4s": 65, "N 2p": 11, "Cu 3d": 5, "beyond the free atoms' filled and partly filled shells": 17}, "rms_radius_Å": 2.5, "without_that_electron_it_is_a": "singlet"}}, "breaking": {"a_threshold_is": "The least energy that an electron has to bring, for two parts at rest in their lowest forms. An ion can appear later than that, since no barrier or rate of breaking is calculated, and attachment happens only at the molecule's resonances, which aren't calculated either. A negative threshold means that the step gives out energy. To break a bond into neutrals or an ion pair, an electron usually has to excite the molecule first, which can take several eV more than the energy given. Only the breaks that are listed were calculated, and another, such as one within a ligand or the loss of H2 or HX, may need less.", "breaks": [{"parts": [{"species": "Cu", "name": "copper atom", "spins": {"Cu": "doublet", "Cu⁺": "singlet", "Cu⁻": "singlet"}, "in_ωB97M-V_eV": {"adiabatic ionisation energy": 7.7, "adiabatic electron affinity": 1.09}}, {"species": "NH2", "name": "amino radical", "spins": {"NH2": "doublet", "NH2⁺": "triplet", "NH2⁻": "singlet"}, "in_ωB97M-V_eV": {"adiabatic ionisation energy": 11.11, "adiabatic electron affinity": 0.67}}], "thresholds": [{"bond dissociation energy at 0 K": "Cu(NH2) → Cu + NH2", "eV": {"ωB97M-V": 2.57, "PBE0-D3(BJ)": 2.39, "r²SCAN-D4": 2.57, "B2GP-PLYP-D3(BJ)": 2.54, "CCSD(T)": 2.65}, "agreement": "They agree on its sign, and span 0.26 eV (10% of ωB97M-V's).", "of_which_eV": {"zero-point": -0.14, "spin–orbit": 0.0}}, {"dissociative ionisation": "e⁻ + Cu(NH2) → Cu⁺ + NH2 + 2 e⁻", "eV": {"ωB97M-V": 10.27, "PBE0-D3(BJ)": 10.38, "r²SCAN-D4": 10.85, "B2GP-PLYP-D3(BJ)": 10.37, "CCSD(T)": 10.39}, "agreement": "They agree on its sign, and span 0.58 eV (6% of ωB97M-V's).", "of_which_eV": {"zero-point": -0.14, "spin–orbit": 0.0}, "dissociation_energy_of_Cu(NH2)⁺_into_these_in_ωB97M-V_eV": 2.39}, {"dissociative ionisation": "e⁻ + Cu(NH2) → Cu + NH2⁺ + 2 e⁻", "eV": {"ωB97M-V": 13.68, "PBE0-D3(BJ)": 13.49, "r²SCAN-D4": 13.66, "B2GP-PLYP-D3(BJ)": 13.62, "CCSD(T)": 13.78}, "agreement": "They agree on its sign, and span 0.29 eV (2% of ωB97M-V's).", "of_which_eV": {"zero-point": -0.2, "spin–orbit": 0.0}, "dissociation_energy_of_Cu(NH2)⁺_into_these_in_ωB97M-V_eV": 5.8}, {"dissociative attachment": "e⁻ + Cu(NH2) → Cu⁻ + NH2", "eV": {"ωB97M-V": 1.48, "PBE0-D3(BJ)": 1.3, "r²SCAN-D4": 1.33, "B2GP-PLYP-D3(BJ)": 1.48, "CCSD(T)": 1.42}, "agreement": "They agree on its sign, and span 0.18 eV (12% of ωB97M-V's).", "of_which_eV": {"zero-point": -0.14, "spin–orbit": 0.0}, "dissociation_energy_of_Cu(NH2)⁻_into_these_in_ωB97M-V_eV": 2.11}, {"dissociative attachment": "e⁻ + Cu(NH2) → Cu + NH2⁻", "eV": {"ωB97M-V": 1.9, "PBE0-D3(BJ)": 1.85, "r²SCAN-D4": 2.04, "B2GP-PLYP-D3(BJ)": 1.89, "CCSD(T)": 1.93}, "agreement": "They agree on its sign, and span 0.19 eV (10% of ωB97M-V's).", "of_which_eV": {"zero-point": -0.15, "spin–orbit": 0.0}, "dissociation_energy_of_Cu(NH2)⁻_into_these_in_ωB97M-V_eV": 2.53}, {"ion pair": "e⁻ + Cu(NH2) → Cu⁺ + NH2⁻ + e⁻", "eV": {"ωB97M-V": 9.6, "PBE0-D3(BJ)": 9.84, "r²SCAN-D4": 10.32, "B2GP-PLYP-D3(BJ)": 9.72, "CCSD(T)": 9.67}, "agreement": "They agree on its sign, and span 0.72 eV (8% of ωB97M-V's).", "of_which_eV": {"zero-point": -0.15, "spin–orbit": 0.0}}]}], "notes": ["In ωB97M-V the lowest dissociative ionisation here is e⁻ + Cu(NH2) → Cu⁺ + NH2 + 2 e⁻, at 10.27 eV. It's the lowest in the other methods too.", "In ωB97M-V the lowest dissociative attachment here is e⁻ + Cu(NH2) → Cu⁻ + NH2, at 1.48 eV. It's the lowest in the other methods too."]}, "structures": [{"species": "Cu(NH2)", "spin": "singlet", "in_ωB97X-D3(BJ)": {"parts": [{"part": "Cu", "count": 1, "Hirshfeld_charge_e": 0.35}, {"part": "NH2", "count": 1, "distances_Å": {"Cu–N": 1.831}, "Hirshfeld_charge_e": -0.35}], "zero_point_energy_eV": 0.658, "harmonic_wavenumbers_cm⁻¹": "593 625 766 1556 3492 3574", "atoms_Å": "Cu 0.000 0.000 0.000; N 0.531 -0.463 1.690; H 1.445 -0.059 1.879; H 0.669 -1.470 1.736"}}, {"species": "Cu(NH2)⁺", "spin": "doublet", "⟨S²⟩_in_ωB97M-V": 0.76, "starts_relaxed": {"by the learned potential": 14, "by DFT": 3}, "in_ωB97X-D3(BJ)": {"parts": [{"part": "Cu", "count": 1, "Hirshfeld_charge_e": 0.75, "Hirshfeld_spin": 0.12}, {"part": "NH2", "count": 1, "distances_Å": {"Cu–N": 1.872}, "Hirshfeld_charge_e": 0.25, "Hirshfeld_spin": 0.88}], "zero_point_energy_eV": 0.64, "harmonic_wavenumbers_cm⁻¹": "467 617 645 1557 3474 3561", "atoms_Å": "Cu 0.000 0.000 0.000; N 0.872 -0.620 1.536; H 1.537 -0.084 2.096; H 0.757 -1.547 1.949"}}, {"species": "Cu(NH2)⁻", "spin": "doublet", "⟨S²⟩_in_ωB97M-V": 0.76, "starts_relaxed": {"by the learned potential": 10, "by DFT": 3}, "in_ωB97X-D3(BJ)": {"parts": [{"part": "Cu", "count": 1, "Hirshfeld_charge_e": -0.47, "Hirshfeld_spin": 0.91}, {"part": "NH2", "count": 1, "distances_Å": {"Cu–N": 1.903}, "Hirshfeld_charge_e": -0.53, "Hirshfeld_spin": 0.09}], "zero_point_energy_eV": 0.627, "harmonic_wavenumbers_cm⁻¹": "481 496 625 1539 3448 3531", "atoms_Å": "Cu 0.000 0.000 0.000; N -1.750 -0.664 0.345; H -1.703 -1.620 0.698; H -2.191 -0.131 1.093"}}], "run_times": ["ωB97X-D3(BJ) relaxations of a neutral species, with its vibrations, and its single points in four functionals and with spin–orbit coupling, and its ions at that structure, its Hartree–Fock orbitals and its dipole in small fields, in PySCF, 3 runs (1 to 4 atoms): 34 to 120 s each on 4 vCPUs (AMD EPYC).", "CCSD(T) in a quadruple-zeta basis, in PySCF, 3 runs (4 atoms): 80 to 165 s each on 8 vCPUs (AMD EPYC, Intel Xeon).", "search over the ions' shapes, conformers and spins, with the learned potential OrbMol-v2, 2 runs (3 to 4 atoms): 12 to 16 s each on 4 vCPUs (AMD EPYC).", "ωB97X-D3(BJ) relaxations of a cation, with its vibrations, and its single points in four functionals and with spin–orbit coupling, in PySCF, 3 runs (1 to 4 atoms): 14 to 77 s each on 4 vCPUs (AMD EPYC).", "ωB97X-D3(BJ) relaxations of an anion, with its vibrations, and its single points in four functionals and with spin–orbit coupling, in PySCF, 3 runs (1 to 4 atoms): 26 to 152 s each on 4 vCPUs (AMD EPYC).", "CCSD(T) in a quadruple-zeta basis, in PySCF, 6 runs (1 to 3 atoms): 9 to 32 s each on 4 vCPUs (AMD EPYC)."]}